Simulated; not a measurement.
{"formula": "PbO2", "space_group": "C2/m", "property": "lattice thermal conductivity", "of": {"temperature_K": 300}, "method": {"name": "the phonons' Boltzmann equation with three-phonon, four-phonon and isotope scattering but none by electrons, and wave-like tunnelling between branches, on forces from r²SCAN", "program": "The DFT code, phono3py 4.13 and FourPhonon 1.3, with our own scripts for the force constants", "known_error": "In our test of r²SCAN near 300 K on 44 crystals that are bonded in three dimensions, it lay typically 13% above single crystals' measured values and 50% above polycrystals', and one in ten was off by a factor of 2. None of those was a metal or a magnet, or held hydrogen."}, "notes": ["The conductivity is a mean over directions, for the perfect lattice as it is at 0 K, whether or not that survives to this temperature.", "The force constants were fitted to the forces in 158 randomly displaced supercells, without the long-range forces of Born charges, which need a gap.", "In r²SCAN the crystal has no gap, or one of under 0.1 eV. Heat that electrons carry, which is most of a good metal's, is left out, and so is their scattering of phonons. In our test, InAs, InSb and black phosphorus, whose calculated gaps are under 0.1 eV, came within 13% of their measured conductivities. Cu, TiC and θ-TaN came within 15% of the lattice's part in published calculations that have that scattering, but W was 4 times as high. Al was about 2 to 3.5 times as high as published even without it. TiN, HfN, TaC and NbC, which were checked for their high values, were 4 to 9 times as high as published lattice parts.", "The strongest bonds set the cubic forces' share, which says little of a loosely held atom.", "The carriers' medians are weighted by the heat that each mode carries, and that of the free path needn't be the product of the other two. These medians follow whichever modes still carry the heat, so more scattering can raise them.", "The carriers' speed along a direction is only its part that way, and the figures that name no direction are of the mean.", "Branches are counted from the lowest at each wavevector.", "The phonons' mesh has 1,122 wavevectors, and a listed mode's share of the heat is that of all its equivalent wavevectors together. The modes nearest Γ also stand for the longer waves that the mesh misses, so their shares, and those of the lowest frequencies, depend on the mesh.", "Tunnelling between branches is in the conductivity, and is left out of the shares of the heat and of the medians.", "An element's sites are numbered in the order in which the structure lists them.", "The heat capacity and the diffusivity too are the vibrations' alone.", "The supercells' electrons are smeared by 0.2 eV, which weakens any anomaly that comes from the Fermi surface.", "Wavevectors q are in the reciprocal axes of the conventional cell.", "The vibrations are calculated without spin–orbit coupling, which can shift them with such heavy atoms."], "caution": "The crystal's structure or ground state is in some doubt; see the notes after the results.", "structure": {"cell": {"a": 15.581, "b": 3.396, "c": 5.018, "beta": 95.19}, "sites": [["Pb", "2a", 0, 0, 0], ["Pb", "4i", 0.3413, 0, 0.4544], ["O", "4i", 0.0903, 0, 0.351], ["O", "4i", 0.2335, 0, 0.7183], ["O", "4i", 0.4302, 0, 0.149]], "relaxed_in": "r²SCAN", "starting_structure": "a calculated one from the Open Quantum Materials Database"}, "values": {"conductivity_W_per_m_K": 8.8, "conductivity_by_axis_W_per_m_K": {"a": 6.8, "b": 14, "c": 5.8}, "principal_conductivities_W_per_m_K": [4.5, 7.8, 14], "isotopically_pure_conductivity_W_per_m_K": 8.8, "conductivity_in_100_nm_grains_W_per_m_K": 5.6, "conductivity_by_axis_within_one_100_nm_grain_W_per_m_K": {"a": 4.1, "b": 9.5, "c": 3.5}, "frequency_below_which_heat_is_carried_in_100_nm_grains_cm-1": {"50%": 72, "90%": 196}, "percent_of_heat_by_the_lowest_three_branches_in_100_nm_grains": 52, "lattice_thermal_diffusivity_mm2_per_s": 3.8, "isochoric_heat_capacity_MJ_per_m3_K": 2.3, "heat_carriers": {"median_free_path_nm": 43, "median_speed_km_per_s": 2.1, "median_lifetime_ps": 18, "percent_of_heat_capacity_that_carries_half_the_heat": 1.9}, "heat_carriers_along_the_best_direction": {"median_speed_km_per_s": 2.0, "median_lifetime_ps": 15, "percent_of_heat_capacity_that_carries_half_the_heat": 1.7}, "heat_carriers_along_the_worst_direction": {"median_speed_km_per_s": 1.2, "median_lifetime_ps": 20, "percent_of_heat_capacity_that_carries_half_the_heat": 1.0}, "frequency_below_which_heat_is_carried_cm-1": {"50%": 49, "90%": 160}, "percent_of_heat_by_frequency_cm-1": {"0 to 25": 19, "25 to 50": 32, "50 to 75": 16, "75 to 100": 9, "100 to 125": 7, "125 to 150": 5, "150 to 175": 4, "175 to 200": 2, "200 to 225": 1, "225 to 250": 1, "over 250": 5}, "percent_of_heat_by_branch": {"1": 17, "2": 26, "3": 24, "4": 8, "5": 5, "6": 4, "7 to 27": 17}, "modes_that_carry_the_most_heat": [{"branch": 3, "at": "q = (0, 1/17, 0)", "equivalent_wavevectors": 2, "frequency_cm-1": 30, "speed_km_per_s": 5.1, "lifetime_ps": 86, "percent_of_heat": 2.4}, {"branch": 3, "at": "q = (0, 0, 1/11)", "equivalent_wavevectors": 2, "frequency_cm-1": 18, "speed_km_per_s": 3.7, "lifetime_ps": 140, "percent_of_heat": 2.2}, {"branch": 3, "at": "q = (0, 1/17, 1/11)", "equivalent_wavevectors": 4, "frequency_cm-1": 35, "speed_km_per_s": 4.6, "lifetime_ps": 49, "percent_of_heat": 2.1}, {"branch": 2, "at": "q = (0, 0, 1/11)", "equivalent_wavevectors": 2, "frequency_cm-1": 13, "speed_km_per_s": 2.1, "lifetime_ps": 350, "percent_of_heat": 1.8}, {"branch": 2, "at": "q = (1/3, 0, 0)", "equivalent_wavevectors": 2, "frequency_cm-1": 16, "speed_km_per_s": 2.2, "lifetime_ps": 230, "percent_of_heat": 1.6}, {"branch": 3, "at": "q = (1/3, 1/17, 0)", "equivalent_wavevectors": 4, "frequency_cm-1": 41, "speed_km_per_s": 4.5, "lifetime_ps": 31, "percent_of_heat": 1.4}, {"branch": 2, "at": "q = (0, 1/17, 1/11)", "equivalent_wavevectors": 4, "frequency_cm-1": 17, "speed_km_per_s": 2.3, "lifetime_ps": 120, "percent_of_heat": 1.3}, {"branch": 3, "at": "q = (1/3, 0, 0)", "equivalent_wavevectors": 2, "frequency_cm-1": 29, "speed_km_per_s": 4.2, "lifetime_ps": 49, "percent_of_heat": 1.3}], "heat_capacity_weighted_anharmonic_linewidth_percent_of_frequency": 1.7, "cubic_forces_at_classical_thermal_displacements_percent_of_harmonic": 17, "four_phonon_percent_of_heat_carrying_phonons_scattering": 8, "tunnelling_percent_of_conductivity": 3}, "ground_state": {"method": "r²SCAN", "program": "dft", "energy_above_hull_meV_per_atom": 45, "magnetic_order": "none"}, "notes_on_the_results": {"notes": ["The direction of the lowest principal value lies 33° from the normal to a and b.", "The conductivity would be 10% higher without four-phonon scattering, and 2% lower in the relaxation-time approximation.", "Our own correction for the longest sound waves, which phono3py's mesh samples poorly, gives 10% of the conductivity.", "The grains' walls are taken to scatter every phonon. The conductivity in grains includes 0.23 W/(m K) of tunnelling, which was calculated again with the walls' scattering added to the modes' widths. The values by axis within one grain include tunnelling.", "By the fitted force constants, the lowest optical mode at Γ is 76 cm⁻¹, moving the atoms mostly along b, with 92% of its kinetic energy on Pb (62% on Pb1 and 31% on Pb2); and the lowest mode of the waves that double the cell, at the zone-boundary point q = (1, 0, 0), is 20 cm⁻¹, moving the atoms mostly along c, with 85% of its kinetic energy on Pb (54% on Pb2 and 32% on Pb1) and 15% on O. Under 40 cm⁻¹ the fit can be off by tens of cm⁻¹, and can hide a weak instability. A mode can be low because its atoms are heavy, so these shares needn't show which atom is held most loosely.", "A separate calculation of its harmonic spectrum, by frozen waves, found no imaginary mode at its own wavevectors.", "The remaining notes are on the crystal's structure and ground state.", "The crystal's relaxation moved far from the starting structure.", "The crystal lies 45 meV per atom above another structure of this formula, a measured one (COD 9014175) in space group P4_2/mnm.", "In r²SCAN, a gap as narrow as this crystal's is often half the real one, or less."]}, "run_times": {"this_property": ["Drawing of randomly displaced supercells: 1 s on 4 vCPUs (Intel Xeon).", "r²SCAN single point, 162 runs: from 5 s (27 atoms, 36 k-points) to 68 s (45 atoms, 4×4×4 k-mesh) on 16 vCPUs, summing to 60 min.", "phono3py and FourPhonon, phonon Boltzmann transport with three-phonon scattering and randomly sampled four-phonon processes, after a fit of force constants to given forces (9 atoms, 1,122 three-phonon q-points): 5.5 min on 16 vCPUs (AMD EPYC).", "Together these used 18 vCPU-hours."]}}